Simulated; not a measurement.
{"formula": "Sr3RuN3", "space_group": "Cmcm", "property": "refractive index and optical absorption", "method": {"name": "r²SCAN by independent particles, moved to HSE06's gap, without excitons, local fields, phonons or spin–orbit coupling", "program": "dft", "known_error": "We have no test on magnets, and in our tests on 54 other crystals with direct gaps over 1.2 eV, it missed the refractive index measured below the gap by 3% on average."}, "notes": ["The onsets share the error of HSE06's gap. In our one test on a magnet of a 4d or 5d metal HSE06's gap was about 2 eV wider than the measured one, and in 44 magnetic insulators of 3d metals it missed by 0.7 eV on average.", "Coordinates of k are in the reciprocal axes of the conventional cell.", "The remaining notes are on the crystal's structure and ground state.", "r²SCAN can choose the wrong magnetic order, or give one to a crystal that really has none."], "caution": "Some of these results are doubtful; see the notes after them.", "values": {"refractive_index_at_long_wavelengths": 2.94, "electronic_permittivity": 8.67, "refractive_index_at_589_nm": 2.22, "refractive_index_at_589_nm_by_polarisation": {"along a": 2.28, "along b": 2.33, "along c": 2.18}, "birefringence_at_long_wavelengths": 0.453, "birefringence_at_589_nm": 0.147, "abbe_number": null, "onset_of_direct_absorption_at_1_per_μm_eV": 1.04, "onset_above_band_gap_eV": 0.17, "onset_of_direct_absorption_at_10_per_μm_eV": 1.43, "direct_absorption_at_589_nm_per_μm": 25, "efficiency_of_an_ideal_solar_cell_0.5_μm_thick_by_direct_absorption_percent": 25.0}, "structure": {"cell": {"a": 8.849, "b": 10.809, "c": 5.374}, "sites": [["Sr", "4c", 0, 0.1075, 0.25], ["Sr", "8g", 0.2093, 0.382, 0.25], ["Ru", "4c", 0, 0.6953, 0.25], ["N", "4c", 0, 0.8755, 0.25], ["N", "8g", 0.1939, 0.628, 0.25]], "relaxed_in": "r²SCAN", "starting_structure": "a calculated one from the Alexandria database"}, "ground_state": {"method": "r²SCAN", "program": "dft", "energy_above_hull_meV_per_atom": 0, "magnetic_order": "antiferromagnetic"}, "notes_on_the_results": {"notes": ["Every transition is moved up by 0.73 eV, which makes the least direct gap 0.93 eV, as in HSE06. The band gap in HSE06 is 0.88 eV, and without phonons nothing is absorbed between the two.", "The transition across r²SCAN's least direct gap, at a point near k = (0.51, 0.02, 0), is forbidden or nearly so: its Kane energy 2|p|²/m is under 0.01 eV. No transition at that point up to 3.0 eV higher has a mean Kane energy of 1 eV.", "Some polarisation reaches 1 per μm at 0.94 eV, and at 1.32 eV all of them do, a spread of 0.38 eV. By axis, it is first reached at 1.21 eV along a, 1.32 eV along b and 0.94 eV along c.", "Up to 8 eV, the mean ε₂, smoothed by 0.1 eV, has peaks of 9.0 at 1.8 eV, 8.5 at 4.9 eV and 5.7 at 6.4 eV.", "Light of 589 nm lies above the direct gap, so the index there is the real part of a complex one, which we haven't tested and which can change fast with the wavelength. The mean index doesn't rise from 656 nm to 486, where it is 2.78 and 2.23, so it has no Abbe number.", "Sunlight (AM1.5G) offers 52.1 mA/cm² above the band gap of 0.88 eV, of which a film 500 nm thick on a mirror, with no reflection at its front, absorbs 46.1. With only the radiative loss of a perfect absorber with that gap, a film's efficiency would be 25.0%. That is as uncertain as the absorption near the edge.", "The shift exceeds the gap that it corrects, so the strength of the absorption near the edge is uncertain. Where that absorption is strong, the index is uncertain too, even at long wavelengths. In a magnet one shift for all transitions is crude, and those within an ion's own shell, which colour many such crystals, are missing.", "HSE06 can hold up moments and open a false gap in a compound of a 4d or 5d metal that is really a metal, as many ruthenates and molybdates are.", "The remaining notes are on the crystal's structure and ground state.", "Calculated moments can open a gap as narrow as this crystal's in one that is really a metal, as r²SCAN's do in TaSe₂, though a real gap may also be wider.", "The ground state leaves out spin–orbit coupling, which is strong on Ru, and can change or remove the moments, and with them the order and any gap."]}, "run_times": {"this_property": ["HSE06 single point with band energies, 4 runs (14 atoms, 36 k-points, spin-polarised): from 49 s (bands at 8 k-points) to 68 s (bands at 14 k-points) on 16 vCPUs (AMD EPYC), summing to 4.0 min.", "PBEsol+U single point, 4 runs (14 atoms, 3×3×3 k-mesh, spin-polarised): 8 to 16 s each on 4 vCPUs (AMD EPYC), summing to 51 s.", "PBEsol+U search for the lowest filling of the orbitals (14 atoms, 3×3×3 k-mesh, spin-polarised, light settings): 12 s on 4 vCPUs (AMD EPYC).", "r²SCAN single point with independent-particle optics (14 atoms, 180 k-points, 45-point k-mesh for the optics, 152 bands, k·p interpolation between the k-points, spin-polarised): 59 s on 16 vCPUs (AMD EPYC).", "r²SCAN single point with independent-particle optics (14 atoms, 180 k-points, 1 k-point for the optics, 58 empty bands, spin-polarised): 55 s on 16 vCPUs (AMD EPYC).", "Together these used 98 vCPU-minutes."]}}